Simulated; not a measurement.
{"formula": "Cs2KI3", "space_group": "P-3m1", "property": "refractive index and optical absorption", "method": {"name": "r²SCAN+rVV10 by independent particles, moved to HSE06's gap, without excitons, local fields, phonons or spin–orbit coupling", "program": "dft", "known_error": "In our tests on 54 crystals with direct gaps over 1.2 eV, it missed the refractive index measured below the gap by 3% on average, while Abbe numbers were about a quarter too high, and absorption near the edge was often only half the measured."}, "notes": ["The onsets rest on HSE06's gap, which is too narrow in such halides, and leave out excitons, which lower a real edge and so take back part of that error. In our tests on five, that gap lay from 1.5 eV under the measured edge of absorption to 0.3 above it.", "The remaining notes are on the crystal's structure and ground state.", "The gap of a halide in r²SCAN+rVV10 is typically 25 to 35% too narrow, by our tests.", "With spin–orbit coupling a gap in r²SCAN+rVV10 is usually too narrow, so it needn't be nearer the real one than the gap without."], "caution": "Some of these results are doubtful; see the notes after them.", "structure": {"cell": {"a": 5.234, "c": 13.061}, "sites": [["Cs", "2d", "1/3", "2/3", 0.322], ["K", "1a", 0, 0, 0], ["I", "1b", 0, 0, 0.5], ["I", "2d", "1/3", "2/3", 0.8563]], "relaxed_in": "r²SCAN+rVV10", "starting_structure": "a calculated one from the Open Quantum Materials Database"}, "values": {"refractive_index_at_long_wavelengths": 1.71, "electronic_permittivity": 2.92, "refractive_index_at_589_nm": 1.75, "birefringence_at_long_wavelengths": 0.005, "birefringence_at_589_nm": 0.006, "abbe_number": 27, "onset_of_direct_absorption_at_1_per_μm_eV": 4.96, "onset_above_band_gap_eV": 0.03, "onset_of_direct_absorption_at_10_per_μm_eV": 5.46, "direct_absorption_at_589_nm_per_μm": 0, "efficiency_of_an_ideal_solar_cell_0.5_μm_thick_by_direct_absorption_percent": 0.0}, "ground_state": {"method": "r²SCAN+rVV10", "program": "dft", "energy_above_hull_meV_per_atom": 34, "magnetic_order": "none"}, "notes_on_the_results": {"notes": ["Every transition is moved up by 0.52 eV, which makes the least direct gap 4.93 eV, as in HSE06. That is also its band gap.", "The transition across r²SCAN+rVV10's least direct gap, at Γ, is allowed: its Kane energy 2|p|²/m is 7.22 eV, as a mean over polarisations (7.0 across c and 7.7 along c). That is summed over the 3 transitions within about 0.03 eV of the lowest.", "The polarisations' onsets lie close together: their spread, from where one reaches 1 per μm to where all do, is 0.03 eV.", "Up to 12 eV, the mean ε₂, smoothed by 0.1 eV, has peaks of 4.2 at 7.1 eV and 5.2 at 8.5 eV.", "Spin–orbit coupling, which is left out, narrows the least direct gap by 0.33 eV, and may move the onsets by as much."]}, "run_times": {"this_property": ["HSE06 single point with band energies (6 atoms, 36 k-points, bands at 4 k-points): 14 s on 16 vCPUs (AMD EPYC).", "r²SCAN+rVV10 single point with independent-particle optics (6 atoms, 81 k-points, 90 bands, k·p interpolation between the k-points): 30 s on 4 vCPUs (AMD EPYC).", "r²SCAN+rVV10 single point with independent-particle optics (6 atoms, 81 k-points, 1 k-point for the optics, 23 empty bands): 13 s on 4 vCPUs (AMD EPYC).", "Together these used 6.6 vCPU-minutes."]}}